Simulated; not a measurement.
{"formula": "Na6ZnF8", "space_group": "Fm-3m", "property": "electric field gradients and quadrupole couplings", "method": {"name": "r²SCAN", "program": "dft", "known_error": "In our tests on 74 crystals, 83 quadrupole couplings of various elements lay typically 10% from the measured ones, and within 25% four times in five, though small ones can be far off."}, "notes": ["The gradients are for atoms at rest. Vzz is the tensor's principal value of largest size. A coupling is the size of eQVzz/h, for the isotope's tabulated quadrupole moment Q (Stone, IAEA, INDC(NDS)-0833, 2021). A site's number counts its element's sites in the structure's order.", "The remaining notes are on the crystal's structure and ground state.", "The gap of a halide in r²SCAN is typically 25 to 35% too narrow, by our tests."], "structure": {"cell": {"a": 9.162}, "sites": [["Na", "24d", 0, 0.25, 0.25], ["Zn", "4a", 0, 0, 0], ["F", "8c", 0.25, 0.25, 0.25], ["F", "24e", 0.2223, 0, 0]], "relaxed_in": "r²SCAN", "starting_structure": "a calculated one, made by putting other elements into a structure from the Materials Project or the Crystallography Open Database and relaxing it with the learned potential PET-OMat"}, "values": {"sites": {"Na": {"Vzz_1e21_V_per_m2": 0.56, "asymmetry": 0.59, "Vzz_axis": "along ⟨110⟩", "isotope": "23Na", "quadrupole_coupling_size_MHz": 1.4, "highest_NQR_line_MHz": 0.737}, "Zn": {"Vzz_1e21_V_per_m2": 0.0}, "F1": {"Vzz_1e21_V_per_m2": 0.0}, "F2": {"Vzz_1e21_V_per_m2": 3.92, "asymmetry": 0.0}}}, "ground_state": {"method": "r²SCAN", "program": "dft", "energy_above_hull_meV_per_atom": 2, "magnetic_order": "none"}, "run_times": {"this_property": ["r²SCAN single point with electric field gradients (15 atoms, 6×6×6 k-mesh): 8 s on 4 vCPUs (Intel Xeon)."]}}